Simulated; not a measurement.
{"material": "amorphous SiO₂/largely crystalline HfO₂ with an oxide layer of 75% Ta and 25% Sn", "family": "dipole layers between amorphous silica and largely crystalline hafnia", "design": {"dopant": "Ta", "codopant": "Sn", "share": 25}, "added_cations_1e14_per_cm2": {"Sn": 1.81, "Ta": 5.44}, "method": "Learned potentials made this structure. NEP89 quenched the two films, and PET-MAD relaxed them, and then, with every mass set to 25 u, melted the middle of the stack at 5000 K, held it at 3200 K for 4.5 ps, cooled it to 1400 K in 9 ps and then to 100 K, and relaxed it. r²SCAN at 500 eV (PAW, Γ point, dipole correction) then relaxed it for up to 12 steps, towards 0.12 eV/Å. Atoms tagged 0 stayed where the potentials put them, and those tagged 2 moved as one body. The undoped stacks' and crystalline oxides' values were calculated beforehand in the DFT code, with the same PAW files. A threshold shift is the vacuum step of a blank, which is the same stack with a layer of HfO₂, less this stack's.", "check_against_measurements": "This method missed its check: for six elements, differences between mean shifts were 0.32 V off, where 0.25 was allowed and predicting no change gives 0.44. That supports a large change's direction, and not its size. The other quantities are unchecked. No measured shift was compared for Sn.", "limits": "There is no silicon channel, gate metal or fixed charge, and the layer was put at the interface by hand. The potentials have no explicit long-range electrostatics. PET-MAD's energies favour large dipoles more than r²SCAN's do, so it probably exaggerates differences between layers. The slab's free faces can set its gap. The melt's height is fixed by an assumed volume for each oxide, which the added thickness mostly repeats.", "note": "This is one small glass. Its step scatters from glass to glass by 0.6 to 1.2 V, depending on the layer, so only the mean of many is a prediction. A state's shares are as the DFT code divides it among the atoms, and another division would give other shares.", "zero_of_the_shifts": "The blank only adds HfO₂ to HfO₂, which should shift nothing, yet its vacuum step lies 0.26 ± 0.05 V from that of the stack with no layer, for an unknown cause. So the zero of these shifts is unsure by about that much, and those from the blank were mostly more negative than the measured ones. This layer's mean shift is negative from the blank and positive from the stack with no layer, so the calculation doesn't show which way it moves a threshold.", "threshold_shift_of_all_cells_V": {"mean": -0.155, "standard_error": 0.073, "cells": 118, "mean_from_the_stack_with_no_layer": 0.145}, "r2SCAN": {"vacuum_step_hafnia_less_silica_eV": -0.985, "slab_gap_eV": 3.03, "highest_filled_state_shares": {"Si": 0.0, "O": 0.94, "Hf": 0.06, "Ta": 0.0, "Sn": 0.0}, "lowest_empty_state_shares": {"Si": 0.05, "O": 0.54, "Hf": 0.01, "Ta": 0.07, "Sn": 0.33}, "threshold_shift_V": -0.856, "largest_force_left_eV_per_angstrom": 0.086, "dopants": {"Sn": {"effective_coordination_number": 3.99, "oxygen_bond_angstrom": 1.944, "share_of_its_oxygens_on_Si": 0.5, "share_of_its_oxygens_on_Hf": 0.25}, "Ta": {"effective_coordination_number": 5.2, "oxygen_bond_angstrom": 1.946, "share_of_its_oxygens_on_Si": 0.06, "share_of_its_oxygens_on_Hf": 0.84}}, "Si_O_Si_bridges": 44, "oxygens_on_one_Si": 8, "O_O_bonds": 0}, "structure_from_the_learned_potentials": {"cell_angstrom": [10.5, 10.5, 30.0], "elements": "Si O O O O Si Si O O O Si O Si O O Si Si O Si Si O O O O O O O Si O O Si O O O O O O O Si O Si Si O O Si O Si O O O O Si O O O O Si O O O Si O O Si O O Si O O Si Si Si O O O O Hf O O Hf Hf O O O O O Hf O O O O O Hf O O O Hf O O O O O O Hf O O Hf Hf Hf O O O O O Hf O O Hf Hf Hf O O Hf O O Hf O O O O Hf Hf O O Hf O Hf O Hf Hf O Hf Hf O O Ta O Ta O O O Ta O O O O O Sn O O Ta O Ta O O O Sn O O Ta O", "tags": "111110100100100011010101010011010011110010011010100100100001111001011011112111211211121112121122212211112122121221111112222221212122112222122222111111111111111111111111111", "positions_angstrom": [[5.188, 5.269, 13.847], [6.559, 8.886, 12.379], [2.852, 8.899, 10.488], [7.35, 0.13, 10.342], [9.092, 4.203, 12.634], [1.683, 9.349, 6.045], [9.134, 6.938, 9.727], [3.358, 4.165, 8.641], [4.925, 0.256, 5.803], [8.306, 8.171, 10.394], [9.61, 0.079, 6.23], [5.833, 0.377, 8.27], [3.44, 1.956, 11.602], [0.012, 7.313, 8.922], [5.95, 8.423, 5.474], [5.747, 9.278, 8.54], [7.744, 1.711, 10.037], [2.945, 3.435, 12.131], [7.364, 8.308, 6.318], [6.096, 2.871, 12.23], [2.105, 6.207, 7.889], [3.856, 6.522, 9.679], [8.967, 1.576, 6.052], [0.625, 3.156, 11.272], [4.511, 8.769, 7.594], [5.398, 8.7, 9.986], [7.072, 8.589, 7.901], [4.584, 9.181, 6.0], [9.039, 1.917, 10.943], [2.536, 0.673, 11.997], [1.116, 0.447, 8.35], [4.867, 1.805, 12.324], [8.209, 4.13, 6.742], [3.106, 8.949, 5.322], [5.956, 6.712, 13.819], [1.961, 5.228, 19.158], [7.172, 2.462, 13.342], [4.502, 8.986, 14.136], [8.014, 2.541, 6.974], [8.266, 6.064, 8.642], [7.722, 9.378, 11.335], [0.682, 6.831, 7.517], [0.907, 7.991, 6.439], [1.081, 9.084, 12.394], [5.381, 8.063, 13.118], [1.533, 2.036, 8.335], [9.782, 2.764, 12.041], [8.243, 2.182, 8.546], [0.941, 5.242, 12.869], [2.145, 10.183, 7.357], [6.48, 2.259, 6.566], [1.83, 9.92, 11.213], [10.131, 0.107, 7.787], [10.202, 5.732, 6.861], [0.761, 6.023, 16.205], [7.892, 6.78, 6.148], [8.597, 5.654, 7.092], [3.987, 2.076, 7.375], [8.492, 9.428, 5.91], [9.612, 6.055, 10.997], [1.651, 4.297, 11.742], [1.753, 5.27, 10.47], [6.631, 2.724, 10.679], [5.31, 1.259, 7.007], [0.48, 10.253, 5.351], [3.555, 1.954, 9.989], [3.064, 2.584, 8.574], [1.029, 10.492, 9.919], [4.357, 7.472, 12.026], [2.675, 5.5, 9.208], [4.083, 7.873, 10.502], [9.868, 5.67, 12.542], [2.383, 0.041, 18.879], [1.09, 2.901, 20.806], [2.051, 9.276, 22.864], [0.362, 7.912, 20.615], [9.03, 0.996, 20.322], [3.772, 7.936, 20.878], [9.049, 9.276, 22.862], [7.123, 8.057, 17.87], [2.182, 1.25, 20.458], [3.801, 8.95, 24.677], [3.851, 0.008, 20.994], [2.48, 7.872, 18.803], [3.82, 5.336, 20.91], [2.047, 1.303, 22.662], [8.624, 2.762, 14.642], [2.077, 2.719, 18.552], [0.299, 5.356, 21.035], [5.55, 4.024, 22.863], [5.146, 0.268, 18.794], [9.051, 4.028, 22.866], [5.393, 6.62, 20.575], [5.489, 8.038, 19.123], [3.8, 1.257, 24.617], [0.299, 6.509, 24.627], [3.802, 10.388, 23.146], [4.904, 0.927, 15.734], [7.3, 6.508, 24.622], [2.051, 4.027, 22.861], [8.998, 4.58, 15.304], [7.336, 0.147, 21.028], [4.072, 9.083, 17.114], [5.662, 1.323, 20.542], [0.303, 3.698, 24.676], [0.296, 0.312, 20.957], [5.55, 7.803, 24.253], [0.299, 10.39, 23.147], [6.061, 1.334, 17.389], [7.299, 3.698, 24.678], [9.691, 9.461, 15.342], [0.299, 8.951, 24.676], [9.048, 1.304, 22.666], [7.313, 1.782, 18.914], [1.386, 2.026, 16.758], [0.012, 3.717, 17.567], [3.912, 2.509, 20.376], [7.533, 3.984, 19.542], [9.25, 6.833, 20.585], [9.049, 7.804, 24.253], [9.051, 6.555, 22.668], [3.802, 6.507, 24.625], [5.55, 2.552, 24.252], [5.548, 1.303, 22.666], [0.3, 1.257, 24.619], [2.018, 6.855, 20.5], [7.298, 8.949, 24.677], [9.384, 5.419, 19.004], [5.548, 6.551, 22.669], [10.072, 1.675, 15.95], [9.05, 2.552, 24.252], [2.049, 7.805, 24.256], [3.746, 5.125, 17.154], [7.348, 5.631, 20.933], [0.3, 5.142, 23.153], [5.551, 9.274, 22.86], [3.801, 5.141, 23.151], [7.301, 1.256, 24.623], [3.701, 4.062, 19.156], [7.301, 5.14, 23.151], [2.049, 6.555, 22.672], [2.05, 2.552, 24.248], [7.301, 10.39, 23.149], [3.8, 3.698, 24.676], [7.67, 1.564, 16.018], [3.786, 10.012, 15.599], [2.121, 0.342, 15.83], [9.564, 5.402, 16.882], [6.039, 6.737, 16.766], [5.092, 3.057, 17.76], [7.536, 4.389, 17.467], [0.459, 4.017, 19.506], [9.527, 6.931, 13.492], [5.557, 4.395, 12.527], [9.248, 2.998, 20.014], [2.082, 3.253, 15.49], [5.569, 5.172, 19.068], [9.991, 8.848, 13.498], [6.539, 3.05, 20.878], [8.691, 7.05, 16.993], [9.01, 0.209, 16.615], [7.287, 9.876, 17.08], [3.719, 9.198, 19.218], [8.856, 9.899, 12.355], [9.977, 1.979, 13.42], [3.601, 5.555, 14.14], [2.437, 5.15, 15.673], [8.092, 8.038, 19.566], [5.763, 4.421, 15.131], [5.754, 4.946, 16.958], [9.654, 0.33, 18.339]]}, "structure_after_r2SCAN": {"cell_angstrom": [10.5, 10.5, 30.0], "elements": "Si O O O O Si Si O O O Si O Si O O Si Si O Si Si O O O O O O O Si O O Si O O O O O O O Si O Si Si O O Si O Si O O O O Si O O O O Si O O O Si O O Si O O Si O O Si Si Si O O O O Hf O O Hf Hf O O O O O Hf O O O O O Hf O O O Hf O O O O O O Hf O O Hf Hf Hf O O O O O Hf O O Hf Hf Hf O O Hf O O Hf O O O O Hf Hf O O Hf O Hf O Hf Hf O Hf Hf O O Ta O Ta O O O Ta O O O O O Sn O O Ta O Ta O O O Sn O O Ta O", "tags": "111110100100100011010101010011010011110010011010100100100001111001011011112111211211121112121122212211112122121221111112222221212122112222122222111111111111111111111111111", "positions_angstrom": [[5.594, 5.078, 13.895], [6.613, 8.833, 12.355], [2.949, 8.856, 10.46], [7.47, 0.018, 10.314], [9.193, 4.009, 12.576], [1.683, 9.349, 6.045], [9.174, 6.856, 9.745], [3.358, 4.165, 8.641], [4.925, 0.256, 5.803], [8.378, 8.065, 10.456], [9.61, 0.079, 6.23], [5.833, 0.377, 8.27], [3.532, 1.889, 11.596], [0.012, 7.313, 8.922], [5.95, 8.423, 5.474], [5.747, 9.278, 8.54], [7.852, 1.6, 10.02], [3.044, 3.367, 12.147], [7.364, 8.308, 6.318], [6.275, 2.639, 12.295], [2.105, 6.207, 7.889], [3.901, 6.497, 9.628], [8.967, 1.576, 6.052], [0.756, 3.104, 11.152], [4.511, 8.769, 7.594], [5.456, 8.666, 9.981], [7.072, 8.589, 7.901], [4.584, 9.181, 6.0], [9.21, 1.768, 10.837], [2.604, 0.611, 11.963], [1.116, 0.447, 8.35], [4.957, 1.674, 12.317], [8.209, 4.13, 6.742], [3.106, 8.949, 5.322], [6.258, 6.55, 13.686], [2.672, 4.694, 19.218], [7.372, 2.174, 13.373], [4.706, 8.67, 14.219], [8.014, 2.541, 6.974], [8.266, 6.064, 8.642], [7.809, 9.297, 11.353], [0.682, 6.831, 7.517], [0.907, 7.991, 6.439], [1.16, 8.957, 12.282], [5.54, 7.875, 13.079], [1.533, 2.036, 8.335], [9.944, 2.628, 11.929], [8.243, 2.182, 8.546], [0.999, 5.105, 12.862], [2.145, 10.183, 7.357], [6.48, 2.259, 6.566], [1.912, 9.863, 11.168], [10.131, 0.107, 7.787], [10.202, 5.732, 6.861], [1.366, 5.596, 16.345], [7.892, 6.78, 6.148], [8.597, 5.654, 7.092], [3.987, 2.076, 7.375], [8.492, 9.428, 5.91], [9.671, 5.893, 10.948], [1.756, 4.224, 11.728], [1.84, 5.284, 10.524], [6.77, 2.567, 10.735], [5.31, 1.259, 7.007], [0.48, 10.253, 5.351], [3.599, 1.947, 9.977], [3.064, 2.584, 8.574], [1.084, 10.442, 9.896], [4.465, 7.35, 12.001], [2.675, 5.5, 9.208], [4.162, 7.812, 10.493], [9.933, 5.498, 12.496], [3.095, -0.542, 19.032], [1.76, 2.341, 20.844], [2.819, 8.748, 22.929], [1.119, 7.367, 20.702], [9.802, 0.528, 20.354], [4.513, 7.413, 20.983], [9.818, 8.748, 22.927], [7.87, 7.687, 17.977], [2.904, 0.711, 20.55], [4.57, 8.421, 24.742], [4.62, -0.514, 21.079], [3.268, 7.29, 18.881], [4.562, 4.807, 20.976], [2.815, 0.775, 22.727], [8.952, 2.459, 14.593], [2.728, 2.237, 18.561], [1.025, 4.821, 21.09], [6.318, 3.496, 22.928], [5.849, -0.225, 18.871], [9.819, 3.5, 22.931], [6.136, 6.112, 20.653], [6.282, 7.59, 19.265], [4.568, 0.729, 24.682], [1.067, 5.981, 24.692], [4.57, 9.86, 23.211], [5.376, 0.497, 15.898], [8.069, 5.98, 24.687], [2.82, 3.499, 22.926], [9.595, 4.186, 15.309], [8.114, -0.303, 21.063], [4.717, 8.604, 17.224], [6.388, 0.809, 20.611], [1.071, 3.17, 24.741], [1.012, -0.223, 21.01], [6.318, 7.275, 24.318], [1.068, 9.862, 23.212], [6.671, 0.881, 17.441], [8.067, 3.17, 24.743], [10.161, 9.158, 15.29], [1.068, 8.423, 24.741], [9.816, 0.776, 22.731], [8.013, 1.339, 18.913], [1.843, 1.665, 16.816], [0.594, 3.232, 17.635], [4.584, 1.958, 20.385], [8.2, 3.477, 19.532], [9.985, 6.324, 20.646], [9.818, 7.276, 24.318], [9.82, 6.027, 22.733], [4.57, 5.979, 24.69], [6.318, 2.024, 24.317], [6.316, 0.775, 22.731], [1.068, 0.729, 24.684], [2.764, 6.31, 20.575], [8.067, 8.421, 24.742], [10.072, 4.939, 19.052], [6.316, 6.023, 22.734], [10.564, 1.402, 15.787], [9.818, 2.024, 24.317], [2.818, 7.277, 24.321], [4.418, 4.679, 17.238], [8.087, 5.124, 20.98], [1.069, 4.614, 23.218], [6.319, 8.746, 22.925], [4.569, 4.613, 23.216], [8.069, 0.728, 24.688], [4.424, 3.545, 19.22], [8.069, 4.611, 23.216], [2.817, 6.027, 22.736], [2.819, 2.024, 24.313], [8.07, 9.862, 23.214], [4.568, 3.17, 24.741], [8.164, 1.17, 15.986], [4.222, 9.606, 15.805], [2.551, -0.101, 16.077], [10.153, 4.948, 16.934], [6.717, 6.388, 16.889], [5.809, 2.65, 17.807], [8.193, 3.979, 17.466], [1.158, 3.504, 19.569], [9.553, 6.756, 13.437], [5.812, 4.18, 12.577], [9.911, 2.532, 20.12], [2.674, 2.854, 15.576], [6.264, 4.748, 19.098], [10.125, 8.64, 13.411], [7.09, 2.624, 20.824], [9.344, 6.609, 17.051], [9.623, -0.058, 16.585], [7.993, 9.51, 17.198], [4.458, 8.664, 19.329], [8.933, 9.782, 12.415], [10.227, 1.79, 13.262], [4.033, 5.333, 14.298], [3.032, 4.736, 15.852], [8.897, 7.603, 19.633], [6.335, 4.279, 15.124], [6.405, 4.606, 17.004], [10.476, 0.134, 18.24]]}, "run_times": ["melt and quench of 2 cells with the learned potential PET-MAD, 64 runs (171 atoms): 2,475 to 5,397 s each on 4 vCPUs (AMD EPYC, Intel Xeon).", "r²SCAN relaxation, 128 runs (171 atoms): 139 to 2,448 s each on 16 vCPUs (AMD EPYC, Intel Xeon).", "HSE06 single point, 4 runs (171 atoms): 484 to 1,053 s each on 16 vCPUs (AMD EPYC, Intel Xeon)."]}